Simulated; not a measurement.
{"step": "Al(Me-amd)(CH3)* → Al(Me-amd)* + CH3*", "abbreviations": {"Me-amd": "N,N'-dimethylacetamidinate, C4H9N2"}, "face": "Ru(10-15)", "about": "Part of a network of reactions for the thermal atomic layer deposition of Ru on itself. The slab was cut from the crystal at rev-vdW-DF2's lattice (a = 2.711, c = 4.276 Å), and is 7.2 Å thick, with its lowest 50% of atoms held. It has narrow (0001) terraces, between steps of both close-packed sorts. In rev-vdW-DF2's tests of this slab with Cl, CO and an adatom, a finer k-mesh than the energies' moved an energy of adsorption by up to 0.01 eV (0.6%), a wider cell (where the site was the same) by 0.01 eV (0.6%), and more held layers by 0.13 eV (7.0%), where the percentages are of those energies' mean size.", "method": "Plane-wave PAW DFT in our DFT code. rev-vdW-DF2 made the structures and vibrations, from starts that learned potentials proposed, and r²SCAN+rVV10, optB88-vdW and RPBE are single points on those structures. optB88-vdW is close kin to rev-vdW-DF2, so their agreement shows little, and RPBE has no dispersion, so it binds large fragments too weakly. A star marks what is adsorbed. Each fragment is alone in its cell on a clean face, where a film that grows is crowded and rough. Energies are electronic, with no zero-point energy unless they say so. The slab is Ru80, with its lowest 40 atoms held, in a cell of 1.35 nm² by 25 Å, with a dipole correction. Its k-mesh is 2×2 shifted for structures and 3×3 for energies, which are extrapolated from a Gaussian smearing of 0.2 eV. Each energy had a search for lower electronic states. rev-vdW-DF2's also tested for a magnet, and the other methods have spin only where it found one. Wavenumbers are with the slab held still, so by the reduced mass the stretch of a bond to one of its atoms is too low, by up to about half where that atom is much the lighter. Reactants and products are each at their lowest found, and apart, from runs that aren't among those timed here. Atoms count as bonded within 1.22 times the sum of their covalent radii plus 0.1 Å, and hollows of different stacking aren't told apart.", "search": "The learned potential PET-MAD began 18 scans and 40 guesses with the bonds half made, and refined the lowest, which it also tried at 24 other places. Another learned potential climbed from 32 copies of the lowest tops. DFT tried 3 of the lowest paths, and a lower one may exist. Moves between sites and conformers are taken to be faster than the step. One calculator jumped between all these structures, which is the likely cause of any warning on its trajectory's energy.", "known_errors": ["Against 15 barriers of small molecules on Ru, Rh, Ir and NiAl, derived from measurements (three are those of functionals that match molecular beams, one of them RPBE), the mean absolute error was 0.41 eV (46% of the mean size) in rev-vdW-DF2, 0.50 (55%) in r²SCAN+rVV10, 0.35 (39%) in optB88-vdW and 0.16 (18%) in RPBE. On average rev-vdW-DF2 put the 7 from the gas 0.56 eV (77%) too low, the 5 splittings on the surface 0.29 eV (31%) too low and the 3 recombinations 0.28 eV (22%) too high. In rev-vdW-DF2, 29 differences between them of over 0.2 eV (0.87 on average) were 58% off, and 86% had the right sign. So rev-vdW-DF2 missed our pass mark (0.2 eV and 25%, with differences under 50% off and 85% right in sign). RPBE met it. Trends between faces are barely tested. No measured case had a halogen, a precursor or a large ligand, or was on Mo or a silicide.", "In all 26 whole reactions that were checked against tabulated enthalpies (of metal halides, carbonyls and RuO₄), all four methods put the way from the gaseous precursor to the film too far uphill, by a mean 1.6 to 1.9 eV a molecule (47% to 57% of the mean size). Their spread doesn't show this error, and how it's shared among the steps is unknown.", "A random 162 steps were searched again on PET-MAD alone, about three times as hard and from another seed. In rev-vdW-DF2 its top was over 0.1 eV lower (about 14% of a typical barrier) in 24, and that much higher in 11. Only 10 of the lower ones were converged saddles that lead to the products, and those were at most 0.5 eV lower.", "As a test of the program alone, VASP made r²SCAN+rVV10 single points on the same structures for 1099 steps of smaller fragments without spin. Its barriers differed from our DFT code's by a mean 0.004 eV (0.6% of their mean size), and by at most 0.03."], "outcome": "The top is a saddle that was converged on DFT's forces, with a negative curvature along its mode. DFT relaxations from its two sides gave the structures before and after it. Those could stop at 0.05 eV/Å, so either may be a shelf and no true minimum.", "top_above_the_reactants_eV": {"rev-vdW-DF2": 0.0, "r²SCAN+rVV10": 0.0, "optB88-vdW": 0.0, "RPBE": -0.02, "range": "0.02 eV, of values near zero (0.00 eV without RPBE)"}, "reaction_energy_eV": {"rev-vdW-DF2": -0.48, "r²SCAN+rVV10": -0.5, "optB88-vdW": -0.39, "RPBE": -0.36, "range": "0.14 eV, 32% of their mean size (0.11 eV without RPBE)", "signs": "agree"}, "rates": {"about": "By transition-state theory, at kT/h over the highest in free energy of the top and the two sides, with no tunnelling, diffusion or count of equivalent paths. Where two fragments meet, a constant is per site, and is to be multiplied by both coverages. The adsorbate's atoms vibrate harmonically on a rigid slab, with imaginary modes and those under 50 cm⁻¹ raised to that, which understates the entropy of what is loosely bound.", "°C": [200, 300, 400], "forward": {"rev-vdW-DF2_zero_point_change_to_the_top_eV": -0.01, "rev-vdW-DF2_prefactor_over_the_top_at_300_°C_per_s": "3.0e+12", "log10_rate_constant_per_s": {"rev-vdW-DF2": [12.6, 12.6, 12.6], "r²SCAN+rVV10": [12.6, 12.6, 12.5], "optB88-vdW": [12.6, 12.6, 12.6], "RPBE": [12.8, 12.8, 12.7], "range": [0.2, 0.2, 0.2], "range_without_RPBE": [0.0, 0.0, 0.1]}}, "backward": {"rev-vdW-DF2_zero_point_change_to_the_top_eV": 0.02, "rev-vdW-DF2_prefactor_over_the_top_at_300_°C_per_s": "1.1e+13", "log10_rate_constant_per_s": {"rev-vdW-DF2": [7.7, 8.6, 9.3], "r²SCAN+rVV10": [7.4, 8.4, 9.1], "optB88-vdW": [8.6, 9.4, 10.0], "RPBE": [9.1, 9.8, 10.3], "range": [1.7, 1.4, 1.2], "range_without_RPBE": [1.2, 1.0, 0.9]}}}, "in_rev-vdW-DF2": {"apart": {"Al(Me-amd)(CH3)*": "Al to 5 Ru; C to 1 Ru; N to 2 Ru", "Al(Me-amd)*": "Al to 5 Ru; N to 1 Ru (×2); C to 1 Ru", "CH3*": "C to 2 Ru; H to 1 Ru"}, "along_the_path": {"before": {"eV_against_the_top_on_the_structures_mesh": 0.0, "parting_Al1–C2_Å": 2.34, "bonded": "Al to 5 Ru; C to 1 Ru; N to 2 Ru"}, "top": {"eV_against_the_top_on_the_structures_mesh": 0.0, "parting_Al1–C2_Å": 2.55, "bonded": "Al to 5 Ru; C to 1 Ru; N to 2 Ru"}, "after": {"eV_against_the_top_on_the_structures_mesh": -0.32, "parting_Al1–C2_Å": 3.59, "bonded": "Al to 5 Ru; C to 2 Ru; H to 1 Ru; N to 2 Ru"}}, "at_the_top": {"bonds_to_the_slab_Å": {"Al1–Ru(s)": [2.54, 2.59, 2.6, 2.62, 2.78], "C2–Ru(s)": [2.15], "N16–Ru(s)": [2.1, 2.33]}, "own_bonds_Å": {"Al1–C2": 2.55, "Al1–N10": 1.97, "C6–N10": 1.47, "N10–C11": 1.32, "C11–C12": 1.5, "C11–N16": 1.39, "N16–C17": 1.49}, "bader_charge_e": 0.83, "bader_charges_e": {"Al1": 1.8, "C2": -0.35, "C6": 0.3, "N10": -1.34, "C11": 0.97, "C12": 0.01, "N16": -1.04, "C17": 0.3}, "work_function_eV": {"clean": 4.87, "with_it": 3.75}, "d_band_centre_of_the_bonded_atoms_when_clean_eV": -1.43, "largest_move_of_a_slab_atom_Å": 0.1, "wavenumbers_cm-1": "78i 53 73 101 103 111 149 154 159 182 196 214 221 235 256 317 347 379 402 415 535 557 580 614 638 817 945 982 1011 1071 1080 1084 1103 1136 1170 1273 1339 1344 1359 1383 1392 1410 1421 1425 1430 1439 1448 1505 2765 2826 2906 2914 2939 2967 2970 2980 2990 3013 3027 3059", "structure_Å": "Al1 0.00 0.00 0.62; C2 1.38 -1.75 1.85; H3 1.38 -2.87 1.86; H4 0.37 -1.52 2.27; H5 2.13 -1.38 2.57; C6 -1.63 1.00 2.87; H7 -2.40 1.72 2.56; H8 -1.48 1.08 3.96; H9 -2.02 0.00 2.64; N10 -0.37 1.19 2.14; C11 0.30 2.31 2.33; C12 -0.24 3.38 3.25; H13 0.36 4.29 3.18; H14 -0.28 3.04 4.29; H15 -1.27 3.62 2.94; N16 1.49 2.55 1.65; C17 2.60 2.89 2.59; H18 3.49 3.15 2.01; H19 2.83 2.01 3.22; H20 2.35 3.74 3.25; Ru(s) -0.34 1.27 -1.55; Ru(s) -0.06 -1.50 -1.51; Ru(s) -2.42 -0.36 -0.70; Ru(s) 1.96 1.52 -0.11; Ru(s) 2.21 -1.24 -0.06; Ru(s) 1.57 4.09 -0.10"}}, "run_times": ["a search for a fragment's poses with the learned potential PET-MAD (100 atoms): 1,042 s on 16 vCPUs (Intel Xeon).", "a search for a step's saddles with the learned potential PET-MAD (100 atoms): 1,513 s on 16 vCPUs (AMD EPYC).", "rev-vdW-DF2 search for a saddle and its ends in our DFT code, with the learned potential PET-MAD choosing the steps, 2 runs (100 atoms): 507 to 1,955 s each on 16 vCPUs (AMD EPYC).", "rev-vdW-DF2 relaxation of a slab in our DFT code (80 atoms): 45 s on 16 vCPUs (AMD EPYC).", "rev-vdW-DF2 single point on a slab in our DFT code, with a search for lower electronic states, 3 runs (80 to 100 atoms): 31 to 424 s each on 16 vCPUs (AMD EPYC).", "r²SCAN+rVV10 single point on a slab in our DFT code, with a search for lower electronic states, 2 runs (80 to 100 atoms): 170 to 209 s each on 16 vCPUs (AMD EPYC).", "optB88-vdW single point on a slab in our DFT code, with a search for lower electronic states, 2 runs (80 to 100 atoms): 45 to 213 s each on 16 vCPUs (AMD EPYC, Intel Xeon).", "RPBE single point on a slab in our DFT code, with a search for lower electronic states, 2 runs (80 to 100 atoms): 39 to 57 s each on 16 vCPUs (AMD EPYC).", "searches for saddles and their ends with a learned potential, and not DFT (100 atoms): 23 s on one shared H100.", "rev-vdW-DF2 force constants of an adsorbate by finite differences in our DFT code, 4 runs (100 atoms): 676 to 2,865 s each on 16 vCPUs (AMD EPYC, Intel Xeon)."]}